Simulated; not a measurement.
{"formula": "PmPuBr5", "space_group": "P2_1/m", "property": "relaxed structure and formation energy", "method": {"name": "r²SCAN+rVV10", "program": "our DFT code", "known_error": "On compounds of Pa to Cm in our tests, with or without rVV10, it missed over 50 measured formation enthalpies by 0.07 to 0.08 eV per atom and 147 volumes by 2.2% on average."}, "notes": ["A learned potential took the relaxation's first steps, and DFT finished it. No distortion of lower symmetry was looked for, except any that an order of spins or orbitals brings, so the crystal may be unstable against one.", "The hull is built from a list of measured and predicted phases of these elements, in the same method. Most of those were relaxed by a learned potential and then loosely by DFT, which in a few left the potential's cell as it was.", "The density takes Pm's mass number as 145.", "The density takes Pu's mass number as 244.", "A label such as Br1 counts that element's sites, in the structure's order.", "Our list of phases has no other structure of this formula, so none was compared.", "Pm is calculated as trivalent, with its 4f electrons held in the core, so their moment and levels are left out. Its PAW file is pslibrary's, regenerated with an added f projector that was set by agreement with VASP.", "Holding 4f in the core leaves false steps in formation energy from one lanthanide to the next. The energy above the hull mostly cancels these steps. A frozen 4f shell overstates the lanthanides' contraction. In our r²SCAN tests against measured cells, insulators' volumes were typically 2% too large with Pr or Nd and 1 to 2% too small with Dy to Tm, against 0.5% too large with Y, La or Lu.", "A partly filled 5f shell has several states in r²SCAN, and a calculation can end in one that is up to 0.1 eV per atom above the lowest, with another gap and another ranking of the magnetic orders.", "The moments on plutonium are the spins alone, without the orbital moment, which opposes the spin and is usually as large or larger. The real moments on plutonium, and their order, may be quite different, or they may vanish. With five 5f electrons plutonium's real moment is about 1 μB at most, and with six it is zero, so a larger spin here doesn't mean a larger real moment.", "The formation energy isn't corrected for spin–orbit coupling.", "r²SCAN+rVV10 can choose the wrong magnetic order, or give one to a crystal that really has none."], "values": {"formation_energy_eV_per_atom": -2.024, "energy_above_hull_meV_per_atom": 0, "band_gap_eV": 0.13, "gap_is_direct": false, "least_direct_gap_eV": 0.16, "density_g_per_cm3": 6.1, "volume_Å3_per_atom": 30.68, "magnetic_order_without_4f_moments": "ferromagnetic", "kind_of_order_is_decided_in_this_method": true, "net_moment_without_4f_moments_μB_per_formula_unit": 6.0, "dimensions_of_bonding": 3, "is_polar": false, "nearest_neighbours_Å": {"Pm–Br": 2.91, "Pu–Br": 2.99}, "neighbours": {"Pm": "7 Br at 2.91 to 3.10 Å", "Pu": "8 Br (7 at 2.99 to 3.08 and 1 at 3.52 Å)", "Br1": "2 Pm at 2.91 Å (90° apart) and 1 Pu at 3.52 Å", "Br2 and Br3": "1 Pm at 2.92 to 2.94 Å and 2 Pu at 3.04 to 3.06 Å", "Br4": "3 Pu (2 at 2.99 and 1 at 3.08 Å)", "Br5": "3 Pm (2 at 2.96 and 1 at 3.10 Å)"}, "lowest_mixture_of_other_formulas": [{"formula": "Pu3Br7", "space_group": "P6_3mc", "share_of_atoms": 0.476, "formation_energy_eV_per_atom": -1.907, "structure_is_from": "Alexandria"}, {"formula": "Pm2Br5", "space_group": "P2_1/m", "share_of_atoms": 0.333, "formation_energy_eV_per_atom": -2.1, "structure_is_by_analogy": true}, {"formula": "PmBr3", "space_group": "Cmcm", "share_of_atoms": 0.191, "formation_energy_eV_per_atom": -2.172, "structure_is_by_analogy": true}], "energy_above_that_mixture_meV_per_atom": -2}, "structure": {"cell": {"a": 7.797, "b": 4.13, "c": 13.341, "beta": 88.87}, "sites": [["Pm", "2e", 0.077, 0.25, 0.1571], ["Pu", "2e", 0.5692, 0.25, 0.6562], ["Br", "2e", 0.1644, 0.25, 0.7787], ["Br", "2e", 0.1449, 0.25, 0.3727], ["Br", "2e", 0.4499, 0.25, 0.1764], ["Br", "2e", 0.6625, 0.25, 0.4311], ["Br", "2e", 0.8084, 0.25, 0.9888]], "relaxed_in": "r²SCAN+rVV10", "before_relaxation": {"source": "a calculated one from the Alexandria database", "space_group": "P2_1/m", "cell": {"a": 8.47, "b": 4.124, "c": 13.829, "beta": 93.71}, "sites": [["Pm", "2e", 0.0812, 0.25, 0.1555], ["Pu", "2e", 0.5888, 0.25, 0.6427], ["Br", "2e", 0.136, 0.25, 0.79], ["Br", "2e", 0.1501, 0.25, 0.3688], ["Br", "2e", 0.4297, 0.25, 0.1932], ["Br", "2e", 0.6486, 0.25, 0.4293], ["Br", "2e", 0.8179, 0.25, 0.9828]]}}, "notes_on_the_results": {"notes": ["Through its 7 Br, Pm shares edges with 4 Pm and 2 Pu, and corners with 2 Pu. Through its 8 Br, Pu shares faces with 2 Pu, edges with 2 Pm and 2 Pu, and corners with 2 Pm.", "The crystal's strongest bonds, judged by their lengths, formed layers before its relaxation, and now form a three-dimensional network. A bond that joins them, Pu–Br, has shortened from 4.46 to 3.52 Å.", "The formation energy is relative to double hcp Pm, distorted δ-Pu (not its usual form, antiferromagnetic in r²SCAN+rVV10, unlike the real metal) and solid Br₂.", "Promethium and plutonium have no stable isotopes, so this crystal is radioactive.", "The band gap is indirect, from the zone-boundary point k = (0.5, 0, 0.5) to a point near k = (0.3, 0, 0). At their nearest, the two edges' k-points lie 0.28 Å⁻¹ apart. Both edges of the gap belong to the majority spin. The least direct gap within one spin lies at the zone-boundary point k = (0.5, 0, 0). r²SCAN puts the filled 5f levels of plutonium too high and the empty ones too low, so the real gap may be much wider than r²SCAN's, as it was by 1.5 to 2 eV in our tests of three dioxides. Spin–orbit coupling, which is left out, splits the 5f bands of plutonium, and may change the band gap markedly. Here k is in the reciprocal axes of the conventional cell.", "In VASP's r²SCAN, any gap with spin–orbit coupling is at most 0.05 eV. That doesn't show what the gap in our DFT code's r²SCAN+rVV10 would be with the coupling."]}, "run_times": {"relaxation_and_ground_state": ["The learned potential PET-OMat, first guess at the structure, which DFT may not use (14 atoms): 13 s on 4 vCPUs (AMD EPYC).", "Our DFT code, r²SCAN+rVV10 single point (14 atoms, 24 k-points, spin-polarised): 71 s on 4 vCPUs (AMD EPYC).", "Our DFT code, r²SCAN+rVV10 single point, 25 runs (spin-polarised): from 15 s (14 atoms, 30 k-points, light settings) to 5.4 min (28 atoms, 18 k-points, light settings) on 16 vCPUs (AMD EPYC), summing to 31 min.", "Our DFT code, r²SCAN+rVV10 relaxation, 6 runs (spin-polarised): from 65 s (14 atoms, 100 k-points, 2 steps) to 7.9 min (56 atoms, 54 k-points, 2 steps) on 16 vCPUs (AMD EPYC), summing to 19 min.", "Our DFT code, r²SCAN+rVV10 single point with band energies, 2 runs (14 atoms, 216 k-points, spin-polarised): 63 s (bands at 25 k-points) and 77 s (bands at 118 k-points) on 16 vCPUs (AMD EPYC)."]}}